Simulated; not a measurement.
{"formula": "ScRu2B3", "space_group": "Cmcm", "property": "Bader charges", "method": {"name": "r²SCAN, with Bader's analysis of the density", "program": "our DFT code", "known_error": "In our tests on over 100 crystals, our DFT code's and VASP's mean charges of an element differed by 0.01 e in the median, and by about 0.3 e at most, in perchlorates, where our DFT code's match a calculation with all the electrons."}, "notes": ["Sites are numbered by element in the order of the structure's list, and are given only where an element's atoms differ by 0.05 e or more.", "A Bader charge is not an oxidation state: in a salt it's usually smaller, and in an alloy it also counts how the atoms share the space.", "Our own script averages the atoms' charges, and gives any maximum of the density on a bond between two like atoms of a non-metal or metalloid to those atoms.", "Electrons between the atoms, as in an electride, count as an atom's unless the density has a maximum there."], "caution": "The crystal's structure or ground state is in some doubt; see the notes after the results.", "structure": {"cell": {"a": 3.011, "b": 15.366, "c": 5.462}, "sites": [["Sc", "4c", 0, 0.3738, 0.25], ["Ru", "4a", 0, 0, 0], ["Ru", "4c", 0, 0.162, 0.25], ["B", "4c", 0, 0.5501, 0.25], ["B", "8f", 0, 0.2441, 0.593]], "relaxed_in": "r²SCAN", "starting_structure": "a calculated one from the Open Quantum Materials Database"}, "values": {"mean_charges_e": {"Sc": 1.63, "Ru": -0.23, "B": -0.39}, "charges_of_unlike_sites_e": {"Ru1": -0.48, "Ru2": 0.01, "B1": -0.35, "B2": -0.41}, "mean_basin_volumes_Å3": {"Sc": 9.5, "Ru": 14.9, "B": 8.0}}, "ground_state": {"method": "r²SCAN", "program": "our DFT code", "energy_above_hull_meV_per_atom": 13, "magnetic_order": "ferromagnetic", "kind_of_order_is_decided_in_this_method": false}, "notes_on_the_results": {"notes": ["The remaining notes are on the crystal's structure and ground state.", "The magnetic order is undecided, since the lowest states are too close to rank with confidence. DFT often gives a metal weak moments that the real one lacks, so this one's may not be real."]}, "run_times": {"this_property": ["Our DFT code, r²SCAN single point with Bader charges (12 atoms, 864 k-points, spin-polarised): 46 s on 16 vCPUs (AMD EPYC)."]}}